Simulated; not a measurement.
{"formula": "Ba5MgAg2", "space_group": "I4/mcm", "property": "orbital make-up of the electronic states", "method": {"name": "r²SCAN, with Löwdin's projections of the states", "program": "our DFT code", "known_error": "In our tests on 61 crystals, our DFT code and VASP agreed within 0.05 eV on a centre and 1 point on a share nine times in ten, but another choice of orbitals often changes a share by 10 to 60% of itself, and typically moves a centre by 0.1 eV, or by 0.3 for an early metal's d and 0.7 for a metal's p."}, "notes": ["Our DFT code projects the states on free atoms' orbitals, made orthogonal by Löwdin's method, and our own script averages over energy, so counts and shares are approximate.", "The remaining notes are on the crystal's structure and ground state.", "r²SCAN can give a metal moments that are too large, or that the real one lacks, and can choose the wrong order."], "caution": "Some of these results are doubtful; see the notes after them.", "values": {"filled_shells": null, "shares_at_the_fermi_level_percent": null}, "structure": {"cell": {"a": 9.181, "c": 16.846}, "sites": [["Ba", "4c", 0, 0, 0], ["Ba", "16l", 0.1676, 0.6676, 0.1384], ["Mg", "4a", 0, 0, 0.25], ["Ag", "8h", 0.3838, 0.8838, 0]], "relaxed_in": "r²SCAN", "starting_structure": "a calculated one from the Alexandria database"}, "ground_state": {"method": "r²SCAN", "program": "our DFT code", "energy_above_hull_meV_per_atom": 2, "magnetic_order": "ferrimagnetic", "kind_of_order_is_decided_in_this_method": false}, "notes_on_the_results": {"notes": ["A run for this analysis departs from the ground state's: a moment differs by 0.19 μB. So one of the two isn't converged, or they are in different states. For that reason its figures, which follow, don't count as the crystal's values. Filled states per atom, of the shells that this analysis covers, with their centre, and in brackets their mean energies around the 10% and the 90% mark: Ba 5p, 6.0 electrons at −14.65 eV (−14.89 to −14.46); Ag 4d, 9.9 electrons at −4.95 eV (−5.27 to −4.67). Energies are from the Fermi level, and states are counted down to −12 eV, or −17 for Ba 5p. A shell may have gaps between its marks, and a little weight in a distant band can pull either one far out.", "A run for this analysis departs from the ground state's: a moment differs by 0.19 μB. So one of the two isn't converged, or they are in different states. For that reason its figures, which follow, don't count as the crystal's values. States at the Fermi level, per eV and per atom of each element: Ba 5d 0.925 and Ag 4d 0.020. So the states there are 74% Ba 5d, 1% Ag 4d and 25% in other orbitals. The d shell of Ba is wide enough to take in part of its neighbours' states, so its share can be too high. All the states, of both spins, per eV and atom: 0.779 at the Fermi level. Below it they average 0.818 over 0.3 eV and 0.662 over 1.5 eV, and above it 1.401 and 1.611. Within 1.5 eV of the Fermi level, and averaged over about 0.1 eV, that density is highest (2.24) at +1.15 eV, and stays above half of that from +0.08 to +1.48 eV. It is lowest (0.18) at the lower end of that range."]}, "run_times": {"this_property": ["Our DFT code, r²SCAN single point with density of states, 8 runs (16 atoms, 8×8×8 k-mesh for the density of states, spin-polarised): from 2.5 min (5×5×5 k-mesh) to 3.7 min (7×7×7 k-mesh) on 16 vCPUs (AMD EPYC), summing to 25 min.", "Of these, the runs added for the analysis of the shells (methods run: r²SCAN) used 3.2 vCPU-hours.", "Of these, the runs added for the analysis of the Fermi level (methods run: r²SCAN) used 3.4 vCPU-hours.", "A calculation may also rest on runs that weren't added for it."]}}